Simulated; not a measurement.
{"formula": "Ba4Sn2Bi5", "space_group": "P2/m", "property": "relaxed structure and formation energy", "method": {"name": "r²SCAN+rVV10", "program": "our DFT code"}, "notes": ["A learned potential took the relaxation's first steps, and DFT finished it. No distortion of lower symmetry was looked for, except any that an order of spins or orbitals brings, so the crystal may be unstable against one.", "The values with spin–orbit coupling rest on a further run, with no atom moved. All the others leave it out. In our tests on six compounds, our DFT code and VASP differed by 0.01 eV per atom on average in the coupling's effect on the formation energy.", "The hull is built from a list of measured and predicted phases of these elements, in the same method. Most of those were relaxed by a learned potential and then loosely by DFT, which in a few left the potential's cell as it was.", "Without spin–orbit coupling, which lowers free atoms of Tl, Pb, Bi and Po, the cohesive energy is too high.", "The states at the Fermi level are averaged over about 0.1 eV.", "A label such as Ba1 counts that element's sites, in the structure's order.", "The formation energy is relative to bcc Ba, grey Sn and rhombohedral Bi.", "Our list of phases has no other structure of this formula, so none was compared."], "structure": {"cell": {"a": 8.309, "b": 5.115, "c": 9.743, "beta": 94.91}, "sites": [["Ba", "2m", 0.2551, 0, 0.5988], ["Ba", "2m", 0.2721, 0, 0.1211], ["Sn", "2n", 0.413, 0.5, 0.3677], ["Bi", "1b", 0, 0.5, 0], ["Bi", "2n", 0.0442, 0.5, 0.3361], ["Bi", "2n", 0.3585, 0.5, 0.8658]], "relaxed_in": "r²SCAN+rVV10", "before_relaxation": {"source": "a calculated one from the Alexandria database", "space_group": "P2/m", "cell": {"a": 8.309, "b": 5.144, "c": 10.088, "beta": 95.67}, "sites": [["Ba", "2m", 0.253, 0, 0.5971], ["Ba", "2m", 0.2739, 0, 0.1254], ["Sn", "2n", 0.4201, 0.5, 0.365], ["Bi", "1b", 0, 0.5, 0], ["Bi", "2n", 0.0546, 0.5, 0.3364], ["Bi", "2n", 0.3593, 0.5, 0.8742]]}}, "values": {"formation_energy_eV_per_atom": -0.816, "energy_above_hull_meV_per_atom": 38, "cohesive_energy_eV_per_atom": 3.41, "band_gap_eV": 0.0, "states_at_fermi_level_per_eV_per_atom": 0.46, "unenhanced_sommerfeld_coefficient_mJ_per_K2_per_mol_of_atoms": 1.08, "density_g_per_cm3": 7.37, "volume_Å3_per_atom": 37.51, "magnetic_order": "none", "formation_energy_with_spin_orbit_eV_per_atom": -0.831, "band_gap_with_spin_orbit_eV": 0.0, "states_at_fermi_level_with_spin_orbit_per_eV_per_atom": 0.4, "dimensions_of_bonding": 3, "is_polar": false, "nearest_neighbours_Å": {"Sn–Sn": 2.85, "Sn–Bi": 3.05, "Bi–Bi": 3.26, "Ba–Bi": 3.55}, "neighbours": {"Ba1": "6 Bi (2 at 3.66, 2 at 3.70 and 2 at 3.92 Å) and 4 Sn (2 at 3.72 and 2 at 3.76 Å)", "Ba2": "8 Bi at 3.55 to 3.99 Å and 2 Sn at 3.63 Å", "Sn": "1 Sn at 2.85 Å, 2 Bi at 3.05 and 3.09 Å and 6 Ba (2 at 3.63, 2 at 3.72 and 2 at 3.76 Å)", "Bi1": "4 Bi (2 at 3.26 and 2 at 3.35 Å) and 4 Ba at 3.55 Å", "Bi2": "1 Sn at 3.05 Å, 3 Bi (1 at 3.26, 1 at 3.34 and 1 at 3.73 Å) and 6 Ba (2 at 3.66, 2 at 3.90 and 2 at 3.92 Å)", "Bi3": "1 Sn at 3.09 Å, 3 Bi (1 at 3.35, 1 at 3.36 and 1 at 3.73 Å) and 6 Ba (2 at 3.68, 2 at 3.70 and 2 at 3.99 Å)"}, "lowest_mixture_of_other_formulas": [{"formula": "Ba2Bi3", "space_group": "Immm", "share_of_atoms": 0.455, "formation_energy_eV_per_atom": -0.952, "structure_is_from": "the Materials Project"}, {"formula": "BaBi2", "space_group": "P2_1/m", "share_of_atoms": 0.273, "formation_energy_eV_per_atom": -0.817, "structure_is_by_analogy": true}, {"formula": "BaSn2", "space_group": "P-3m1", "share_of_atoms": 0.273, "formation_energy_eV_per_atom": -0.726, "structure_is_from": "the Materials Project"}], "energy_above_that_mixture_meV_per_atom": 38}, "notes_on_the_results": {"notes": ["No moments survive from a start with parallel spins."], "on_the_method": {"known_error": "On compounds with a large volume per atom in our tests, it missed measured formation enthalpies by 0.06 eV per atom and volumes by 1.7% on average. Its competing phases and elements may have used any of our builds. Put on one zero, their energies agreed within 0.13 meV per atom in nine of ten, but about one magnetic run in fifty ended in another state."}}, "run_times": {"relaxation_and_ground_state": ["The learned potential PET-MAD, first guess at the structure, which DFT may not use (11 atoms): 13 s on 4 vCPUs (AMD EPYC).", "Our DFT code, r²SCAN+rVV10 single point (11 atoms, 24 k-points, spin-polarised): 26 s on 4 vCPUs (AMD EPYC).", "Our DFT code, r²SCAN+rVV10 single point, 2 runs (11 atoms, 90 k-points, light settings): 7 s and 12 s (spin-polarised) on 16 vCPUs (AMD EPYC).", "Our DFT code, r²SCAN+rVV10 relaxation, 2 runs (11 atoms): 25 s (96 k-points, 9 steps) and 40 s (210 k-points, 7 steps) on 16 vCPUs (AMD EPYC).", "Our DFT code, r²SCAN+rVV10 single point with band energies (11 atoms, 120 k-points, bands at 181 k-points): 20 s on 16 vCPUs (AMD EPYC).", "Our DFT code, r²SCAN+rVV10 single point with density of states (11 atoms, 48 k-points, 384-point k-mesh for the density of states): 14 s on 16 vCPUs (AMD EPYC).", "Our DFT code, r²SCAN+rVV10+SOC single point with density of states (11 atoms, 48 k-points, 384-point k-mesh for the density of states): 60 s on 16 vCPUs (AMD EPYC).", "Together these used 50 vCPU-minutes."]}}